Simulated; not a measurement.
{"formula": "Ba3Hf2S7", "space_group": "Cmmm", "property": "band gap", "method": {"name": "HSE06, without phonons or spin–orbit coupling, but for the values that name the coupling", "program": "dft", "known_error": "In our tests on 150 semiconductors to which it gave 1 to 4 eV, HSE06 missed the measured gap by 0.3 eV on average, and was up to about 1 eV too narrow in ionic ones."}, "notes": ["The change that spin–orbit coupling makes to the gap is from HSE06 made self-consistent with it.", "Coordinates of k are in the reciprocal axes of the conventional cell."], "caution": "The crystal's structure or ground state is in some doubt; see the notes after the results.", "structure": {"cell": {"a": 5.012, "b": 25.292, "c": 4.871}, "sites": [["Ba", "2a", 0, 0, 0], ["Ba", "4i", 0, 0.1821, 0], ["Hf", "4j", 0, 0.3982, 0.5], ["S", "2c", 0.5, 0, 0.5], ["S", "4i", 0, 0.4015, 0], ["S", "4j", 0, 0.0959, 0.5], ["S", "4j", 0, 0.3001, 0.5]], "relaxed_in": "r²SCAN+rVV10", "starting_structure": "a calculated one from the Alexandria database"}, "values": {"band_gap_eV": 1.41, "gap_type": "indirect", "valence_top_at": "zone-boundary point k = (0.5, 0.5, 0)", "conduction_bottom_at": "zone-boundary point k = (0, 1, 0)", "least_direct_gap_eV": 1.51, "least_direct_gap_at": "Γ", "band_gap_with_spin_orbit_eV": 1.41, "least_direct_gap_with_spin_orbit_eV": 1.45}, "ground_state": {"method": "r²SCAN+rVV10", "program": "dft", "energy_above_hull_meV_per_atom": 75, "band_gap_eV": 0.92, "band_gap_with_spin_orbit_eV": 0.92, "magnetic_order": "none"}, "notes_on_the_results": {"notes": ["The remaining notes are on the crystal's structure and ground state.", "Another structure of this formula, one built by analogy with a form of Ba₃Zr₂S₇, in space group I4/mmm, lies 70 meV per atom below the crystal."]}, "run_times": {"this_property": ["HSE06 single point with band energies, 2 runs (12 atoms): 14 s (20 k-points, bands at 3 k-points) and 25 s (60 k-points, bands at 4 k-points) on 16 vCPUs (AMD EPYC).", "HSE06+SOC single point with band energies (12 atoms, 20 k-points, bands at 3 k-points): 1.8 min on 16 vCPUs (AMD EPYC).", "Together these used 39 vCPU-minutes."]}}